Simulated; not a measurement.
{"formula": "Bi2Te3", "space_group": "R-3m", "property": "point defect", "of": {"defect": "Zr on Bi's site"}, "method": {"name": "r²SCAN+rVV10 supercell at one k-point, searched from several starting structures in PBEsol, corrected for its size, and set against HSE06's band edges, with the energies of the states that are stable or nearly so from a larger supercell of 95 atoms", "program": "VASP 6.6.1, with our DFT code for the band edges and the permittivity, and pydefect 0.10.1 for the correction", "known_error": "Twenty donors' levels were 0.15 eV from measured ones on average, but the seven deeper than 0.1 eV were 0.4 off and the worst 1.4; formation energies were 0.5 eV off for Schottky and Frenkel pairs, nearly all in halides, and a like calculation of neutral oxygen vacancies was 0.8 eV off; those tests had no larger supercell."}, "notes": ["Charges from +1 to −1 were calculated, in a supercell of 50 atoms whose images lie 11.6 Å apart. There, at one mean-value k-point, away from Γ, VASP relaxed ten defect structures with PBEsol, and then, with r²SCAN+rVV10, the best at each charge that the defect held. A relaxation stops, often at its first step in the second functional, once it is predicted to gain under 4 meV more in the first or 8 meV in the second, and that gain is counted. One that runs out of steps may have up to 50 meV left. The size correction (after Kumagai and Oba) uses a static permittivity of 23 to 101 by axis.", "Where Zr has a partly filled d or f shell, its levels are less sure, since r²SCAN misplaces such a shell.", "A DX centre isn't ruled out, since the search has missed that deep state of charge −1 in other such donors. Places off the site weren't searched at a charge of +1, and so small an ion may lie lower at one. Only the nearest neighbours are listed, so longer bonds may be left out.", "The remaining notes are on the crystal's structure and ground state.", "The ground state's two gaps alone don't show whether spin–orbit coupling has inverted the bands.", "Without spin–orbit coupling, the gap in r²SCAN+rVV10 of a compound of Pb, Bi or Po can be far wider than the real one, as it is in PbTe and Bi₂Te₃.", "With spin–orbit coupling a gap in r²SCAN+rVV10 is usually too narrow, unless the bands are inverted, so it needn't be nearer the real one than the gap without."], "caution": "The crystal's structure or ground state is in some doubt; see the notes after the results.", "values": {"host_band_gap_eV": 0.85, "stable_charges": [1, 0], "further_charges_may_be_stable": true, "transition_levels": [{"charges": "+1/0", "above_valence_band_eV": 0.85, "below_conduction_band_eV": 0.0, "kind": "shallow donor"}], "formation_energy_with_fermi_level_at_valence_band_top_eV": {"+1": -0.28, "0": 0.57}, "formation_energy_with_fermi_level_in_mid_gap_eV": 0.14, "growth_for_these_energies": {"favours_the_defect": "most", "chemical_potentials_from_elements_at_0_K_eV": {"Zr": -2.31, "Bi": -0.03}, "in_equilibrium_with": ["solid Bi₄Te₃ from the Materials Project", "solid ZrTe₂ from the Materials Project"]}}, "structure": {"cell": {"a": 4.393, "c": 31.468}, "sites": [["Bi", "6c", 0, 0, 0.3982], ["Te", "3a", 0, 0, 0], ["Te", "6c", 0, 0, 0.2141]], "relaxed_in": "r²SCAN+rVV10", "starting_structure": "a measured one from the Crystallography Open Database"}, "ground_state": {"method": "r²SCAN+rVV10", "program": "our DFT code", "energy_above_hull_meV_per_atom": 0, "magnetic_order": "none"}, "notes_on_the_results": {"notes": ["Aligned by the mean electrostatic potential, HSE06's valence-band top lies 0.15 eV below r²SCAN+rVV10's, and its conduction-band bottom 0.02 eV above r²SCAN+rVV10's, whose gap is 0.68 eV with the supercell's settings. These values leave out spin–orbit coupling, which narrows the ground state's gap by 0.63 eV. Unless it is said below, a deep level stays put while those edges move, so its depth changes by that edge's shift.", "With r²SCAN+rVV10, VASP also relaxed the states that are stable or nearly so in a larger supercell, of 95 atoms whose images lie 15.2 Å apart, and corrected them likewise. That changed their energies by −0.15 eV at +1. The results include those changes, while the structures and any other state's energy are the first cell's. Counting from the valence-band top, the first cell alone gave (+1/0) shallow, under 0.01 eV from the conduction-band bottom by a hydrogen-like model. A still larger cell might move the formation energy by up to as much again, either way.", "The level (+1/0) is shallow: no deeper state of its electron was found by a search that began in PBEsol, and a hydrogen-like model with a calculated band mass of 0.18 free-electron masses binds it by under 0.01 eV.", "At a charge of +1, it has 6 Te at 2.94 to 3.00 Å, where Bi had 6 Te at 3.06 to 3.26 Å.", "With the Fermi level less than 0.28 eV above the valence-band top its energy is below zero, so it would form until it had pushed the Fermi level back.", "The remaining notes are on the crystal's structure and ground state.", "Learned potentials relaxed some other structures of this formula and put them higher, and DFT didn't calculate them, so one may still be lower."]}, "run_times": {"this_property": ["Our DFT code, r²SCAN single point, 2 runs (5 atoms): 4 s (64 k-points) and 5 s (338 k-points) on 4 vCPUs (AMD EPYC).", "Our DFT code, r²SCAN single point with band energies, 3 runs (5 atoms): from 5 s (144 k-points, bands at 23 k-points) to 10 s (144 k-points, bands at 94 k-points) on 4 vCPUs (AMD EPYC), summing to 21 s.", "Our DFT code, HSE06 single point with band energies (5 atoms, 100 k-points, bands at 6 k-points): 66 s on 16 vCPUs (AMD EPYC).", "Our DFT code, r²SCAN DFPT Γ-point phonons, permittivity and Born charges with their ground state (5 atoms, 338 k-points, 3,136-point k-mesh for the density and further k-points of its own for the field's response): 84 s on 16 vCPUs (AMD EPYC).", "pydefect, finite-size charge corrections, 11 runs: 2 to 3 s each on 4 vCPUs, summing to 23 s.", "Its runs, timed or not, include those on the perfect crystal, and any on an element, but not those behind its hull of competing phases."]}}